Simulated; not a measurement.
{"subject": "Diffusion of one Ru adatom at a B step (with a triangular microfacet), with Si in every third site of its edge, of Ru(0001)", "series": ["Ru adatoms at a B step (with a triangular microfacet) of Ru(0001), with a solute in its edge, in which the solute changes"], "substrate": "The cell has Ru₁₀₇Si and one adatom, in 8.07 × 19.12 Å at 90°, and is 24.6 Å high. It was cut from the hcp crystal (a = 2.691 Å in PBEsol, and r²SCAN+rVV10's c/a of 1.577), with close-packed rows along x, and its lowest 54 atoms are held. The slab is the vicinal (1 0 -1 8) face, whose straight steps have no kinks and lie only four or five rows apart. The added element's arrangement is a chosen model, and wasn't compared with others, such as mixed, clustered or misfitted ones. The clean slab was relaxed in each semilocal method, also from one random shake, which found nothing lower by over 0.02 eV. No other reconstruction was tried, whatever the real face does.", "method": {"PBEsol": "Plane-wave PAW in the DFT code, with a cutoff of 420 eV (the middle of a smooth one), 4 × 2 k-points shifted off Γ, Gaussian smearing of 0.15 eV extrapolated to zero, and a dipole correction. Spin is collinear, with a free moment. Each site and saddle is converged to 0.03 eV/Å on DFT's own forces, and each saddle's DFT curvature along its path is negative or nearly zero, unless a doubt says otherwise. Forces had an SCF tolerance of 1e-6 eV an atom, which is looser than the default. Each energy had the default, and the program's search for lower electronic states. In a magnetic slab that search keeps the order of the slab's moments.", "r²SCAN+rVV10": "Converged in the same way at its own lattice constant (+0.2%), with a cutoff of 450 eV. Its points began at PBEsol's, and it had no search of its own for other sites or paths.", "RPBE": "Converged in the same way at its own lattice constant (+1.6%), with a cutoff of 420 eV. Its points began at PBEsol's, and it had no search of its own for other sites or paths.", "search": "The learned potential PET-MAD-S v1.6.0 and then PET-OMAD-S v1.0.0, corrected to this case's 42 PBEsol points, proposed the structures. From 32 unlike places it found 13 sites and traced 12 paths between sites, and 2 exchanges with one surface atom, of which DFT followed the lowest if it came within about 0.6 eV of the hops. Every energy here is DFT's, but which sites a saddle joins, and the stability of each point in other directions, rest on that corrected potential.", "left_out": "The energies have no zero-point or thermal part, and no spin–orbit coupling. The cell is neutral, and the surface has no defects but those named."}, "known_errors": ["Against 5 measured barriers along steps, r²SCAN+rVV10's median error is 35% (0.27 eV), and against 10 measured Ehrlich–Schwoebel barriers it is 0.15 eV (120% of their mean size), with 0.68 eV the worst. PBEsol's are 39% and 136%, and RPBE's 30% and 98%. Always guessing the median measured value would err by 18% and 0.05 eV (44%), so both miss our marks. It was noticed afterwards that one measured descent probably counts from a trap at the step's brink. Counted so, r²SCAN+rVV10's median error falls to 0.10 eV (85%), which still misses. Real steps have kinks, at which descent can be easier. On flat faces, mostly of metals, r²SCAN+rVV10's barriers have a median error of 26% against 87 measurements, which misses our mark of 20%.", "Against 26 measured adsorption energies of metal atoms, nearly all on metals, r²SCAN+rVV10's median error is 26% (0.53 eV; always guessing the measured median gives 15%), and it binds too strongly in 21. That misses our mark of 10%.", "A harder search from other starts, begun on another potential, was made for 7 random cases of this sort (1 slower one had not ended, and may do worse). It changed none of 27 barriers by over 0.03 eV, and 1 more had a value in only one of the searches. Rearranged structures are only met by chance, and it met one over 0.1 eV below the usual search's lowest in none of those cases.", "In 4 random cases at steps, one more layer with a finer k-mesh and more vacuum changed barriers by a mean of 0.02 eV (4% of their mean size) and at most 0.05 eV, and adsorption energies by a mean of 0.01 eV (1% or less of their mean size) and at most 0.01 eV. It changed one case's Ehrlich–Schwoebel barriers by more, from +0.09 to -0.06 eV by a hop, and from -0.07 to -0.16 by exchange. Wider terraces weren't tried. "], "meanings": "An adsorption energy is from the clean slab and the free atom, and is negative where the atom binds. The terrace's hop runs along the step, between the first and second rows behind the edge's own. A barrier for descending counts from the lowest site at the brink, or from the terrace's if the brink has none. An Ehrlich–Schwoebel barrier is the descent's saddle less that of the terrace's hop. In an exchange the adatom takes the place of an atom of the edge, and pushes it out to the step's foot. Exchange on the terrace and along the foot isn't covered, though on some (100) faces it is the terrace's easier move.", "doubts": ["Some of these results are doubtful; see the notes after them."], "energies_eV": {"barrier for hopping along the step's foot": {"PBEsol": 0.735, "r²SCAN+rVV10": 0.711, "RPBE": 0.626}, "barrier for descending by a hop": {"PBEsol": 0.821, "r²SCAN+rVV10": 0.773, "RPBE": 0.658}, "barrier for descending by exchange": {"PBEsol": 0.221, "r²SCAN+rVV10": 0.208, "RPBE": 0.269}, "energy at the step's foot, from the terrace": {"PBEsol": -0.506, "r²SCAN+rVV10": -0.537, "RPBE": -0.304}, "adsorption energy at the step's foot": {"PBEsol": -6.759, "r²SCAN+rVV10": -5.779, "RPBE": -5.099}}, "agreement_between_methods": ["The barrier for hopping along the step's foot spans 0.109 eV among these 3 methods, or 16% of their mean size.", "The adsorption energy at the step's foot spans 1.660 eV among these 3 methods, or 28% of their mean size.", "Of descent by a hop and descent by exchange, descent by exchange is lower in PBEsol, r²SCAN+rVV10 and RPBE."], "rates_per_second": {"about": "At 25, 100, 250 and 400 °C, for crossing one copy of that saddle from the site that its barrier counts from, by transition-state theory with no tunnelling or recrossing. Every method takes PBEsol's prefactors, which treat the adatom alone, on a held slab, as a quantum harmonic oscillator. The prefactors haven't been checked against measurements, and an error of 0.1 eV in a barrier changes a rate 49-fold at 25 °C and 5.6-fold at 400 °C.", "hopping on the terrace": {"prefactor": "3.6e12, 3.5e12, 3.5e12, 3.5e12 (from vibrations of 3.5, 3.7 and 6.6 THz at the site, and 4.0 and 6.2 THz across the saddle)", "PBEsol": "6.5e-3, 5.9e0, 1.4e4, 1.0e6", "r²SCAN+rVV10": "5.6e1, 8.3e3, 2.5e6, 5.8e7", "RPBE": "2.2e-1, 9.7e1, 1.0e5, 4.9e6", "fastest_over_slowest": "8.7e3, 1.4e3, 1.8e2, 56"}, "hopping along the step's foot": {"prefactor": "1.6e12, 1.6e12, 1.6e12, 1.6e12 (from vibrations of 2.0, 3.5 and 6.1 THz at the site, and 4.7 and 5.7 THz across the saddle)", "PBEsol": "6.0e-1, 1.9e2, 1.3e5, 5.0e6", "r²SCAN+rVV10": "1.5e0, 4.0e2, 2.3e5, 7.6e6", "RPBE": "4.2e1, 5.6e3, 1.5e6, 3.3e7", "fastest_over_slowest": "70, 30, 11, 6.5"}, "descending by a hop": {"prefactor": "2.0e12, 2.0e12, 2.0e12, 2.0e12 (from vibrations of 2.7, 4.0 and 6.7 THz at the site, and 5.3 and 6.8 THz across the saddle)", "PBEsol": "2.7e-2, 1.7e1, 2.5e4, 1.5e6", "r²SCAN+rVV10": "1.7e-1, 7.4e1, 7.3e4, 3.3e6", "RPBE": "1.5e1, 2.6e3, 9.4e5, 2.4e7", "fastest_over_slowest": "5.7e2, 1.6e2, 37, 17"}, "descending by exchange": {"prefactor": "3.6e12, 3.5e12, 3.5e12, 3.5e12 (assumed to be that for hopping on the terrace, so these rates may be tenfold off or more)", "PBEsol": "6.5e8, 3.7e9, 2.6e10, 7.8e10", "r²SCAN+rVV10": "1.1e9, 5.5e9, 3.5e10, 9.7e10", "RPBE": "1.0e8, 8.2e8, 9.0e9, 3.4e10", "fastest_over_slowest": "11, 6.7, 3.9, 2.9"}}, "sites_and_saddles_in_PBEsol": {"terrace site": {"nearest_neighbours_A": "1 Ru at 2.35, 2 Ru at 2.37", "distance_beyond_the_edge's_row_A": -3.71, "height_over_the_edge's_row_A": 1.7, "most_displaced_atom_of_the_slab": "Ru, by 0.18 Å", "adatom's_Bader_charge_e": -0.06, "adatom's_Hirshfeld_moment_muB": 0.0, "change_in_the_work_function_eV": -0.27, "atoms_around_the_adatom_A": "Ru 0.00 0.00 0.00; Ru 0.00 2.00 -1.22; Ru 1.45 -0.53 -1.79; Ru -1.45 -0.53 -1.79; Ru 2.68 1.78 -1.31; Ru -2.68 1.78 -1.31; Ru 0.00 -2.75 -2.34; Ru 0.00 0.77 -3.65"}, "saddle on the terrace": {"nearest_neighbours_A": "1 Ru at 2.29, 1 Ru at 2.30, 1 Ru at 2.68", "distance_beyond_the_edge's_row_A": -3.27, "height_over_the_edge's_row_A": 1.75, "most_displaced_atom_of_the_slab": "Ru, by 0.27 Å", "adatom's_Bader_charge_e": -0.06, "adatom's_Hirshfeld_moment_muB": 0.0, "change_in_the_work_function_eV": -0.26, "adatom's_rough_share_of_the_motion_along_the_path": 0.89, "atoms_around_the_adatom_A": "Ru 0.00 0.00 0.00; Ru 0.59 -1.02 -1.96; Ru -1.00 1.56 -1.37; Ru 1.82 1.43 -1.36; Ru -2.21 -0.89 -1.93; Ru 0.47 3.63 -0.96; Ru 3.20 -0.88 -1.96; Ru -0.86 0.36 -3.76; Ru -0.86 -3.16 -2.50; Ru -3.61 1.37 -1.48"}, "site at the brink": {"energy_over_the_terrace_site_eV": 0.141, "nearest_neighbours_A": "1 Si at 2.22, 2 Ru at 2.40", "distance_beyond_the_edge's_row_A": -1.09, "height_over_the_edge's_row_A": 1.57, "most_displaced_atom_of_the_slab": "Si, by 0.36 Å", "adatom's_Bader_charge_e": -0.49, "adatom's_Hirshfeld_moment_muB": 0.0, "change_in_the_work_function_eV": -0.25, "atoms_around_the_adatom_A": "Ru 0.00 0.00 0.00; Si 0.00 1.70 -1.43; Ru 1.42 -0.84 -1.74; Ru -1.42 -0.84 -1.74; Ru 2.74 1.38 -1.26; Ru -2.74 1.38 -1.26; Ru 0.00 0.44 -3.62; Ru 0.00 -3.07 -2.29"}, "saddle of the descent by a hop": {"energy_over_the_terrace_site_eV": 0.962, "nearest_neighbours_A": "1 Ru at 2.20, 1 Si at 2.22", "distance_beyond_the_edge's_row_A": 0.64, "height_over_the_edge's_row_A": 1.33, "most_displaced_atom_of_the_slab": "Si, by 0.30 Å", "adatom's_Bader_charge_e": -0.43, "adatom's_Hirshfeld_moment_muB": 0.0, "change_in_the_work_function_eV": -0.28, "adatom's_rough_share_of_the_motion_along_the_path": 0.93, "atoms_around_the_adatom_A": "Ru 0.00 0.00 0.00; Ru 1.60 -0.36 -1.47; Si -1.53 -0.39 -1.56; Ru 0.12 -2.54 -1.87; Ru 0.09 1.02 -3.14; Ru -2.62 -2.60 -1.92; Ru -1.23 -1.31 -3.78"}, "saddle of the descent by exchange": {"energy_over_the_terrace_site_eV": 0.362, "nearest_neighbours_A": "1 Si at 2.22, 2 Ru at 2.43", "distance_beyond_the_edge's_row_A": -0.68, "height_over_the_edge's_row_A": 1.18, "most_displaced_atom_of_the_slab": "Si, by 1.15 Å, with its neighbours 1 Ru at 2.22, 2 Ru at 2.35 Å", "adatom's_Bader_charge_e": -0.48, "adatom's_Hirshfeld_moment_muB": 0.0, "change_in_the_work_function_eV": -0.13, "adatom's_rough_share_of_the_motion_along_the_path": 0.36, "atoms_around_the_adatom_A": "Ru 0.00 0.00 0.00; Si 0.00 2.00 -0.97; Ru -1.42 -1.31 -1.47; Ru 1.42 -1.31 -1.47; Ru 2.68 0.89 -0.97; Ru -2.68 0.89 -0.97; Ru 0.00 -0.02 -3.28; Ru 1.41 2.29 -2.83; Ru -1.41 2.29 -2.83; Ru 0.00 -3.56 -2.00"}, "site at the step's foot": {"energy_over_the_terrace_site_eV": -0.506, "nearest_neighbours_A": "3 Ru at 2.47, 2 Ru at 2.68", "distance_beyond_the_edge's_row_A": 2.41, "height_over_the_edge's_row_A": -0.15, "most_displaced_atom_of_the_slab": "Ru, by 0.11 Å", "adatom's_Bader_charge_e": -0.06, "adatom's_Hirshfeld_moment_muB": 0.0, "change_in_the_work_function_eV": -0.06, "atoms_around_the_adatom_A": "Ru 0.00 0.00 0.00; Ru -1.38 1.21 -1.65; Ru 0.00 -1.10 -2.21; Ru 1.39 1.21 -1.65; Ru -1.30 -2.31 -0.39; Ru 1.31 -2.31 -0.39; Ru -2.72 -1.03 -2.17; Ru 2.72 -1.03 -2.17; Ru 0.00 3.53 -1.21; Ru 0.00 0.93 -3.90"}, "saddle along the step's foot": {"energy_over_the_terrace_site_eV": 0.229, "nearest_neighbours_A": "1 Ru at 2.33, 1 Ru at 2.36, 1 Ru at 2.68, 1 Ru at 2.79", "distance_beyond_the_edge's_row_A": 2.29, "height_over_the_edge's_row_A": -0.01, "most_displaced_atom_of_the_slab": "Ru, by 0.08 Å", "adatom's_Bader_charge_e": 0.01, "adatom's_Hirshfeld_moment_muB": 0.0, "change_in_the_work_function_eV": -0.11, "adatom's_rough_share_of_the_motion_along_the_path": 0.93, "atoms_around_the_adatom_A": "Ru 0.00 0.00 0.00; Ru 0.17 1.41 -1.86; Ru 0.17 -2.31 -0.47; Ru -1.20 -0.90 -2.22; Ru 1.51 -0.89 -2.17; Ru -2.52 1.36 -1.81; Si -2.58 -2.30 -0.58; Ru 2.82 -2.26 -0.46; Ru 2.85 1.37 -1.82; Ru -1.18 3.68 -1.34; Ru 1.49 3.67 -1.34"}}, "clean_surface": {"work_function_eV": {"PBEsol": 4.86, "r²SCAN+rVV10": 4.83, "RPBE": 4.56}, "largest_Hirshfeld_moment_of_an_atom_muB": {"PBEsol": 0.0, "r²SCAN+rVV10": 0.92, "RPBE": 0.0}}, "free_atom": {"moment_muB": {"PBEsol": 4.0, "r²SCAN+rVV10": 4.0, "RPBE": 4.0}}, "notes_on_the_results": {"doubts": ["For the saddle on the terrace, the program warned in r²SCAN+rVV10 that a lower magnetic order may exist.", "For the terrace site, saddle on the terrace, site at the step's foot and saddle along the step's foot, the program warned in r²SCAN+rVV10 that it couldn't confirm the electronic state as the lowest.", "The methods give the adatom unlike spins at its lowest site, with 0.0 μB in PBEsol, 1.8 μB in r²SCAN+rVV10 and 0.0 μB in RPBE.", "The clean slab is magnetic in r²SCAN+rVV10 (up to 0.92 μB on an atom), but not in PBEsol and RPBE. That magnetism may be an error of the functional, which its values then carry."]}, "run_times": ["r²SCAN+rVV10 relaxation of a bulk metal in the DFT code (2 atoms): 12 s on 8 vCPUs (AMD EPYC).", "r²SCAN+rVV10 relaxation of a clean slab (108 atoms): 325 s on one H100.", "PBEsol relaxation of a bulk metal in the DFT code (2 atoms): 8 s on 8 vCPUs (AMD EPYC).", "PBEsol relaxation of a clean slab, 2 runs (108 atoms): 16 to 29 s each on one H100.", "search for sites and paths on the learned potential PET-MAD-S v1.6.0 (109 atoms): 814 s on 8 vCPUs (AMD EPYC).", "PBEsol single points that steer the search in the DFT code, 10 runs (109 atoms): 20 to 29 s each on one H100.", "search for sites and paths on the learned potential PET-OMAD-S v1.0.0, corrected to the DFT points so far, 3 runs (109 atoms): 236 to 713 s each on 8 vCPUs (AMD EPYC, Intel Xeon).", "PBEsol points that settle a minimum, and its search for lower states, in the DFT code, 3 runs (109 atoms): 38 to 63 s each on one H100.", "PBEsol points that settle a saddle, and its search for lower states, in the DFT code, 5 runs (109 atoms): 52 to 83 s each on one H100.", "PBEsol single point of a clean slab, with the search for lower states, in the DFT code (108 atoms): 34 s on one H100.", "PBEsol states of a free atom in the DFT code (1 atoms): 14 s on 8 vCPUs (AMD EPYC).", "PBEsol single points for the adatom's vibrations in the DFT code, 6 runs (109 atoms): 25 to 41 s each on one H100.", "r²SCAN+rVV10 single point of a clean slab, with the search for lower states, in the DFT code (108 atoms): 222 s on one H100.", "r²SCAN+rVV10 states of a free atom in the DFT code (1 atoms): 40 s on 8 vCPUs (AMD EPYC).", "r²SCAN+rVV10 points that settle a minimum, and its search for lower states, in the DFT code, 3 runs (109 atoms): 119 to 231 s each on one H100.", "r²SCAN+rVV10 points that settle a saddle, and its search for lower states, in the DFT code, 5 runs (109 atoms): 126 to 300 s each on one H100.", "RPBE relaxation of a bulk metal in the DFT code (2 atoms): 8 s on 8 vCPUs (AMD EPYC).", "RPBE relaxation of a clean slab, 2 runs (108 atoms): 26 to 35 s each on one H100.", "RPBE single point of a clean slab, with the search for lower states, in the DFT code (108 atoms): 45 s on one H100.", "RPBE states of a free atom in the DFT code (1 atoms): 16 s on 8 vCPUs (AMD EPYC).", "RPBE points that settle a minimum, and its search for lower states, in the DFT code, 3 runs (109 atoms): 37 to 66 s each on one H100.", "RPBE points that settle a saddle, and its search for lower states, in the DFT code, 5 runs (109 atoms): 51 to 59 s each on one H100."]}